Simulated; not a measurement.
{"formula": "Cs3HS2O8", "space_group": "C2/m", "property": "spin–orbit splittings at the band edges", "method": {"name": "r²SCAN with spin–orbit coupling", "program": "dft", "known_error": "In our tests on 11 semiconductors with no atom heavier than tellurium, r²SCAN's split-off energies were typically 5% under the measured ones (in Carrier and Wei, arXiv:cond-mat/0403409), while its gaps are usually too narrow, and its spin splittings have had only one test against measurement (Sakano et al., arXiv:1205.3005)."}, "notes": ["The bands, and so the gap, were made self-consistent with spin–orbit coupling, with no atom moved.", "The crystal has an inversion, which with time reversal keeps every level twofold, so no band's spins are split.", "Coordinates of k are in the reciprocal axes of the conventional cell.", "The remaining notes are on the crystal's structure and ground state.", "The gap in r²SCAN is typically 20 to 30% too narrow, by our tests."], "structure": {"cell": {"a": 10.587, "b": 6.238, "c": 8.239, "beta": 111.2}, "sites": [["Cs", "2a", 0, 0, 0], ["Cs", "4i", 0.1974, 0, 0.613], ["H", "2b", 0, 0.5, 0], ["S", "4i", 0.4308, 0, 0.233], ["O", "4i", 0.3012, 0, 0.2589], ["O", "4i", 0.3978, 0, 0.0341], ["O", "8j", 0.0106, 0.3052, 0.3027]], "relaxed_in": "r²SCAN", "starting_structure": "a calculated one, made by putting other elements into a structure from the Materials Project or the Crystallography Open Database and relaxing it with the learned potential PET-OMat"}, "values": {"r²SCAN_gap_without_the_coupling_eV": 6.19, "r²SCAN_gap_with_the_coupling_eV": 6.19, "valence_top_at": "zone-boundary point k = (0, 0, 0.5)", "conduction_bottom_at": "Γ", "valence_spin_splitting_meV": 0, "valence_spin_splitting_coefficient_α_eV_Å": 0, "conduction_spin_splitting_meV": 0, "conduction_spin_splitting_coefficient_α_eV_Å": 0}, "ground_state": {"method": "r²SCAN", "program": "dft", "energy_above_hull_meV_per_atom": 2, "magnetic_order": "none"}, "notes_on_the_results": {"notes": ["Without the coupling, neither edge is a threefold level that lies clear of the other bands, so no split-off energy is given."]}, "run_times": {"this_property": ["r²SCAN+SOC single point with band energies (14 atoms, 45 k-points, with a search for the band edges over many further k-points): 10 s on 16 vCPUs (AMD EPYC)."]}}